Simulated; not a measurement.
{"formula": "PtP2O6", "space_group": "Pmna", "property": "surface energy and band edges", "of": {"face": "(0 0 1)", "termination": "half a plane of O, with 2 O at 0.33 Å and PtP2 at 1.07 Å beneath it as cut"}, "method": {"name": "r²SCAN on a slab, with HSE06 for the band edges that are marked so", "program": "dft", "known_error": "In our tests on ten faces, ionisation energies were on average 0.4 eV off in HSE06 and 0.8 in r²SCAN, and up to 1.1 and 1.7 too low (MgO), and seven faces' affinities 0.3 and 0.4 eV off on average, and up to 0.9 and 1.2; the surface energy is untested."}, "notes": ["The cut parts groups that share a corner in the crystal, and leaves the bridging O on only one of them. Such a face may bond again in a way that wasn't found, and lie much lower.", "The band edges are the crystal's own, and leave out the face's states in the gap.", "The cut leaves half of one plane on each side, and a face that ends in a whole plane can have very different values.", "The cut breaks 3.5 P–O (1.59 Å) bonds per nm², for the two new faces together.", "The slab is bare and stoichiometric. A learned potential (PET-OMat) chose its cut and starting positions, from which r²SCAN relaxed it, with its middle held. A reconstruction may have been missed.", "The remaining notes are on the crystal's structure and ground state.", "In our tests on compounds of Rh, Ir, Pd, Pt or Au with oxygen or a halogen, the gap in r²SCAN was typically 30 to 50% narrower than HSE06's, which may itself be too wide.", "With spin–orbit coupling a gap in r²SCAN is usually too narrow, so it needn't be nearer the real one than the gap without."], "caution": "Some of these results are doubtful; see the notes after them.", "values": {"surface_energy_J_per_m2": 1.03, "ionisation_energy_eV": 7.83, "electron_affinity_eV": 4.92, "ionisation_energy_hse06_eV": 8.7, "electron_affinity_hse06_eV": 4.31, "gap_at_face_eV": 0.87, "empty_surface_states_below_conduction_bottom_eV": 2.03, "tensile_surface_stress_averaged_over_directions_N_per_m": 0.9, "outer_atoms_move_out_from_slab_middle_A": {"O": 0.03}}, "structure": {"cell": {"a": 12.47, "b": 4.584, "c": 4.286}, "sites": [["Pt", "2a", 0, 0, 0], ["P", "4f", 0.1723, 0.5, 0], ["O", "4g", 0.25, 0.3531, 0.25], ["O", "8i", 0.114, 0.264, 0.8277]], "relaxed_in": "r²SCAN", "starting_structure": "a guess, made by putting other elements into another crystal's structure, and relaxing or resizing it with learned potentials", "slab": {"atoms": 180, "thickness_A": 21.4, "surface_cell": {"a": 9.17, "b": 12.47, "gamma": 90.0}}}, "ground_state": {"method": "r²SCAN", "program": "dft", "energy_above_hull_meV_per_atom": 0, "magnetic_order": "none"}, "notes_on_the_results": {"notes": ["The values leave out spin–orbit coupling, which takes the crystal's gap from 2.90 to 2.68 eV, and can move both band edges.", "Another cut of this face, which the learned potential puts about as low or lower, wasn't calculated to the end or failed a check."]}, "run_times": {"this_property": ["The learned potential PET-OMat, first guess at the structure, which DFT may not use (18 atoms): 12 s on 4 vCPUs (AMD EPYC).", "The learned potential PET-OMat, screening and relaxations of candidate slabs, 3 runs (at most 128 atoms): from 4.6 min (1 face) to 22 min (13 faces) on 16 vCPUs (AMD EPYC), summing to 32 min.", "r²SCAN single point, 17 runs: from 13 s (36 atoms, 96 k-points) to 7.1 min (180 atoms, 35 k-points, cell with vacuum) on 16 vCPUs (AMD EPYC), summing to 27 min.", "r²SCAN single point, 3 runs: from 10 s (18 atoms, 60 k-points) to 24 s (36 atoms, 36 k-points) on 4 vCPUs (AMD EPYC), summing to 45 s.", "r²SCAN relaxation in a fixed cell, 7 runs (cell with vacuum): from 54 s (108 atoms, 4 k-points, 7 steps) to 8.6 min (180 atoms, 15 k-points, 8 steps) on 16 vCPUs (AMD EPYC), summing to 20 min.", "r²SCAN single point with band energies, 3 runs (180 atoms, cell with vacuum): from 3.2 min (6 k-points, bands at 12 k-points) to 9.8 min (35 k-points, bands at 14 k-points) on 16 vCPUs (AMD EPYC), summing to 19 min.", "r²SCAN single point with band energies (18 atoms, 36 k-points, bands at 1 k-point): 11 s on 4 vCPUs (AMD EPYC).", "HSE06 single point with band energies (18 atoms, 36 k-points, bands at 6 k-points): 21 s on 16 vCPUs (AMD EPYC).", "HSE06 single point, 3 runs (108 atoms, cell with vacuum): from 1.8 min (2 k-points) to 12 min (6 k-points) on 16 vCPUs (AMD EPYC), summing to 17 min.", "Together these used 30 vCPU-hours.", "These runs were for 5 cuts of its faces together."]}}